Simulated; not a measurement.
{"formula": "BaU2S5", "space_group": "I4/mcm", "property": "relaxed structure and formation energy", "method": {"name": "r²SCAN", "program": "dft", "known_error": "On compounds of Pa to Cm in our tests, with or without rVV10, it missed over 50 measured formation enthalpies by 0.07 to 0.08 eV per atom and 147 volumes by 2.2% on average. Its competing phases and elements may have used any of our builds. Put on one zero, their energies agreed within 0.13 meV per atom in nine of ten, but about one magnetic run in fifty ended in another state."}, "notes": ["A learned potential took the relaxation's first steps, and DFT finished it. No distortion of lower symmetry was looked for, except any that an order of spins or orbitals brings, so the crystal may be unstable against one.", "In our tests the cohesive energies of Th to Cm missed by up to 1 eV per atom.", "A label such as S1 counts that element's sites, in the structure's order.", "The formation energy is relative to bcc Ba, α-U and orthorhombic S₈.", "A partly filled 5f shell has several states in r²SCAN, and a calculation can end in one that is up to 0.1 eV per atom above the lowest, with another gap and another ranking of the magnetic orders.", "The moments on uranium are the spins alone, without the orbital moment, which opposes the spin and is usually as large or larger. The real moments on uranium, and their order, may be quite different, or they may vanish.", "Uranium has no stable isotope, so this crystal is radioactive.", "r²SCAN can choose the wrong magnetic order, or give one to a crystal that really has none."], "caution": "Some of these results are doubtful; see the notes after them.", "values": {"formation_energy_eV_per_atom": -2.025, "cohesive_energy_eV_per_atom": 5.49, "band_gap_eV": 0.33, "gap_is_direct": false, "least_direct_gap_eV": 0.39, "density_g_per_cm3": 6.56, "volume_Å3_per_atom": 24.47, "magnetic_order": "ferromagnetic", "kind_of_order_is_decided_in_this_method": false, "net_moment_μB_per_formula_unit": 4.0, "dimensions_of_bonding": 3, "is_polar": false, "nearest_neighbours_Å": {"U–S": 2.69, "Ba–S": 3.35}, "neighbours": {"Ba": "10 S (8 at 3.35 and 2 at 3.39 Å)", "U": "8 S (2 at 2.69, 2 at 2.85 and 4 at 2.91 Å) and 1 U at 3.47 Å", "S1": "4 U at 2.85 Å and 2 Ba at 3.39 Å", "S2": "3 U (1 at 2.69 and 2 at 2.91 Å) and 2 Ba at 3.35 Å"}}, "measured": ["Measured on BaU2S5 (P21/c): volume 23.27 Å³/atom (100 K, diffraction)."], "structure": {"cell": {"a": 7.598, "c": 13.565}, "sites": [["Ba", "4a", 0, 0, 0.25], ["U", "8h", 0.1615, 0.6615, 0], ["S", "4c", 0, 0, 0], ["S", "16l", 0.147, 0.647, 0.3727]], "relaxed_in": "r²SCAN", "before_relaxation": {"source": "a guess, made by putting other elements into another crystal's structure, and relaxing or resizing it with learned potentials", "space_group": "I4/mcm", "cell": {"a": 7.564, "c": 13.608}, "sites": [["Ba", "4a", 0, 0, 0.25], ["U", "8h", 0.161, 0.661, 0], ["S", "4c", 0, 0, 0], ["S", "16l", 0.1474, 0.6474, 0.3736]]}}, "notes_on_the_results": {"notes": ["Through its 10 S, Ba shares faces with 8 U, edges with 4 Ba, and corners with 2 Ba and 8 U. Through its 8 S, U shares faces with 4 Ba and 5 U, and corners with 4 Ba and 2 U.", "No energy above the hull was calculated in this method.", "The magnetic order is undecided, since the lowest states are too close to rank with confidence.", "The gap depends on the order: in r²SCAN and on the same k-points, another state, with opposed spins and no net moment, has a gap that is 0.08 eV wider.", "In its magnetic order, a distortion shifts atoms by up to 0.01 Å, which is averaged out in the structure that is given.", "The band gap is indirect, from Γ to a point near k = (0, 0, 0.71). Both edges of the gap belong to the majority spin. The least direct gap within one spin lies at Γ. r²SCAN puts the filled 5f levels of uranium too high and the empty ones too low, so the real gap may be much wider than r²SCAN's. Here k is in the reciprocal axes of the conventional cell.", "The f electrons can settle in several states here, and a plain start needn't reach the lowest. So after a first relaxation and search of the magnetic orders, the DFT code searched for it, on coarse settings and with no symmetry imposed. The r²SCAN structure and order were then found again, starting from that search's orbitals, which may have less symmetry than the structure that is given. A lower state may still exist, as in a larger cell. Each search of the orbitals was also tried with a negligible U, of 10⁻⁶ eV, which can change where it ends. The crystal isn't compared with competing phases, since their orbitals weren't searched in that way. Even so, it lies at least about 17 meV per atom above another structure of this formula, a measured one (COD 1562719) in space group P2_1/c. The ground state wasn't run with spin–orbit coupling, since such a run can't be started from chosen orbitals here."]}, "run_times": {"relaxation_and_ground_state": ["The learned potential PET-OMat, first guess at the structure, which DFT may not use (16 atoms): 12 s on 4 vCPUs (AMD EPYC).", "r²SCAN single point, 17 runs: from 57 s (16 atoms, 60 k-points, light settings) to 46 min (32 atoms, 36 k-points, spin-polarised) on 4 vCPUs (Intel Xeon), summing to 2.8 h.", "r²SCAN single point, 5 runs (spin-polarised): from 4.7 min (16 atoms, 60 k-points) to 11 min (16 atoms, 128 k-points) on 16 vCPUs (Intel Xeon), summing to 40 min.", "r²SCAN relaxation, 7 runs (spin-polarised): from 3.0 min (32 atoms, 32 k-points, 4 steps) to 61 min (16 atoms, 72 k-points, 16 steps) on 16 vCPUs (Intel Xeon), summing to 2.0 h.", "r²SCAN relaxation (32 atoms, 32 k-points, spin-polarised, 4 steps): 14 min on 32 vCPUs (Intel Xeon).", "r²SCAN single point (16 atoms, 147 k-points, light settings): 20 s on 4 vCPUs (Intel Xeon).", "r²SCAN single point, 12 runs (spin-polarised): from 18 s (16 atoms, 147 k-points, light settings) to 47 s (32 atoms, 64 k-points, light settings) on 16 vCPUs, summing to 6.0 min.", "r²SCAN search for the lowest filling of the orbitals, 6 runs (spin-polarised, light settings): from 33 s (16 atoms, 2×2×2 k-mesh) to 3.8 min (32 atoms, 4 k-points) on 4 vCPUs (Intel Xeon), summing to 13 min.", "r²SCAN relaxation, with its SCF unconverged (16 atoms, 72 k-points, spin-polarised, 11 steps): 96 min on 4 vCPUs (Intel Xeon).", "r²SCAN single point with band energies, 2 runs (16 atoms, 120 k-points, spin-polarised): 15 min (bands at 119 k-points) and 34 min (bands at 15 k-points) on 16 vCPUs (Intel Xeon).", "Together these used 84 vCPU-hours."]}}